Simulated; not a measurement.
{"formula": "SiC", "space_group": "P6_3mc", "property": "a dopant's or impurity's charge states, levels and formation energy", "of": {"defect": "interstitial Ru"}, "series": ["Guests between the atoms in SiC (P6_3mc)", "Ru between the atoms in different crystals"], "results": {"r²SCAN": {"method": {"name": "r²SCAN supercell at one k-point, searched from several starting structures in PBEsol, with more supplied afterwards, corrected for its size, and set against HSE06's band edges, with the energies of the states that are stable or nearly so from a larger supercell of 184 atoms", "program": "VASP 6.6.1 for the supercells and the alignment of the band edges, and our DFT code for the host's permittivities, gap in HSE06 and competing phases, with our own scripts for the search, the relaxations and the size correction", "known_error": "As it's run here, against 10 measured levels of interstitials (all in Si or Ge), this method was 0.08 eV off on average, or 7% of the gap (18% at worst), where guessing mid-gap is 27% off. Any that it didn't find in the gap (2) count as at its edge. That passed our mark. As it's run here, against 33 measured levels of 4d and 5d metals on a site (21 in Si or Ge), this method was 0.18 eV off on average, or 14% of the gap (35% at worst), and mostly too high, where guessing mid-gap is 26% off. Any that it didn't find in the gap (5) count as at its edge. That passed our mark. The tests of the method as it's run here weren't blind: the calculation, and our rules for which values count, were refined after results on those cases had been seen, though nothing was fitted to them. Formation energies were checked only for 8 interstitial 3d metals in Si, and were 0.43 eV (16%) from measured ones on average, and mostly too low.", "formation_energies": "They are VASP's, all lowered by 0.17 eV, which is our DFT code's difference from it on single points at a charge of +2, each with its own elements. That is because VASP's PAW files here are lighter."}, "values": {"host_band_gap_in_HSE06_eV": 3.14, "stable_charges": [2, 1, 0, -1, -2], "transition_levels": [{"charges": "+2/+1", "above_valence_band_eV": 2.19, "below_conduction_band_eV": 0.95}, {"charges": "+1/0", "above_valence_band_eV": 2.21, "below_conduction_band_eV": 0.92}, {"charges": "0/-1", "above_valence_band_eV": 2.23, "below_conduction_band_eV": 0.91}, {"charges": "-1/-2", "above_valence_band_eV": 2.58, "below_conduction_band_eV": 0.55}], "formation_energy_with_fermi_level_at_valence_band_top_eV": {"+2": 4.82, "+1": 7.01, "0": 9.22, "-1": 11.45, "-2": 14.03}, "formation_energy_with_fermi_level_in_mid_gap_eV": 7.95, "growth_for_these_energies": {"favours_the_defect": "most", "chemical_potentials_from_elements_at_0_K_eV": {"Ru": -0.73}, "in_equilibrium_with": ["elemental C", "solid RuSi from the Materials Project"]}, "unpaired_electrons": {"+2": 0, "+1": 1, "0": 0, "-1": 1, "-2": 0}, "capture_of_a_carrier": {"charge_before": 1, "captures": "hole", "zero_phonon_line_eV": 2.19, "relaxation_energy_eV": 0.28, "mean_phonon_energy_meV": 93, "huang_rhys_factor": 3.0, "classical_barrier_to_nonradiative_capture_eV": 3.33, "emission_peak_if_radiative_eV": 1.92, "emission_width_at_300_K_eV": 0.39}}, "bader_charges": {"method": "Bader's partition of r²SCAN's density in our DFT code, on VASP's structures and spins, in units of e. They are usually much smaller than formal charges.", "by_the_cell's_charge": {"+2": {"guest": -0.04, "nearest_neighbours": [{"element": "Si", "count": 3, "mean_charge": 2.83, "in_the_perfect_crystal": 2.89}, {"element": "C", "count": 6, "mean_charge": -2.63, "in_the_perfect_crystal": -2.89}]}, "+1": {"guest": -0.16, "nearest_neighbours": [{"element": "Si", "count": 6, "mean_charge": 2.82, "in_the_perfect_crystal": 2.89}, {"element": "C", "count": 6, "mean_charge": -2.68, "in_the_perfect_crystal": -2.89}]}, "0": {"guest": -0.91, "nearest_neighbours": [{"element": "Si", "count": 2, "mean_charge": 2.66, "in_the_perfect_crystal": 2.89}, {"element": "C", "count": 4, "mean_charge": -2.53, "in_the_perfect_crystal": -2.89}]}, "−1": {"guest": -1.07, "nearest_neighbours": [{"element": "Si", "count": 5, "mean_charge": 2.76, "in_the_perfect_crystal": 2.89}, {"element": "C", "count": 4, "mean_charge": -2.61, "in_the_perfect_crystal": -2.89}]}, "−2": {"guest": -1.32, "nearest_neighbours": [{"element": "Si", "count": 6, "mean_charge": 2.76, "in_the_perfect_crystal": 2.89}, {"element": "C", "count": 4, "mean_charge": -2.67, "in_the_perfect_crystal": -2.89}]}}}, "second_code": {"method": "Our DFT code repeated the stable states in r²SCAN as single points on VASP's structures and spins, with its own PAW files and its own energies of the elements. It then searched each for a lower electronic state, with the spin free and the atoms held. The structures, the band edges, any change in a larger supercell and any hydrogen-like estimate are taken from the first calculation, so those aren't checked.", "levels_above_valence_band": {"(+2/+1)": {"VASP_eV": 2.19, "dft_eV": 2.17, "difference_as_percent_of_the_gap": -0.6}, "(+1/0)": {"VASP_eV": 2.21, "dft_eV": 2.24, "difference_as_percent_of_the_gap": 0.7}, "(0/−1)": {"VASP_eV": 2.23, "dft_eV": 2.21, "difference_as_percent_of_the_gap": -0.5}, "(−1/−2)": {"VASP_eV": 2.58, "dft_eV": 2.55, "difference_as_percent_of_the_gap": -1.1}}, "formation_energy_from_the_elements_in_mid_gap": {"VASP_eV": 7.39, "dft_eV": 7.22, "difference_as_percent": -2.2}, "search_by_charge": {"+2": "It found no state more than 0.05 eV lower.", "+1": "It found no state more than 0.05 eV lower.", "0": "It found no state more than 0.05 eV lower.", "−1": "It found no state more than 0.05 eV lower.", "−2": "It found no state more than 0.05 eV lower."}}, "g0w0": {"method": "Our DFT code ran G₀W₀ from r²SCAN, without spin–orbit coupling, on the host's own cell, with a k-mesh of 6×6×2, and on the defect's closed shells, with the supercell's 96 sites and one k-point. A closed shell's quasiparticle gives the level with the atoms held, and our own code corrects that for the cell's size, taking its charge as a point. VASP's energy of the relaxation that follows is added where an electron leaves, and subtracted where one arrives. A level that takes several electrons at once is the mean of its steps. These levels weren't converged in the cell's size or checked against measurements, and a d or f level can depend strongly on the functional from which G₀W₀ starts.", "host's_gap_eV": 3.47, "levels": {"(+2/+1)": {"r²SCAN's_level_as_percent_of_HSE06's_gap": 70, "G₀W₀'s_level_above_its_valence_band_eV": 2.2, "as_percent_of_its_gap": 63, "steps": [{"from_charge": 2, "to_charge": 1, "G₀W₀'s_level_with_the_atoms_held_eV": 2.35, "r²SCAN's_relaxation_energy_eV": 0.22, "change_in_a_larger_supercell_eV": 0.07}]}, "(+1/0)": {"r²SCAN's_level_as_percent_of_HSE06's_gap": 71, "G₀W₀'s_level_above_its_valence_band_eV": 2.25, "as_percent_of_its_gap": 65, "steps": [{"from_charge": 0, "to_charge": 1, "G₀W₀'s_level_with_the_atoms_held_eV": 1.24, "r²SCAN's_relaxation_energy_eV": 0.99, "change_in_a_larger_supercell_eV": 0.02}]}, "(0/−1)": {"r²SCAN's_level_as_percent_of_HSE06's_gap": 71, "G₀W₀'s_level_above_its_valence_band_eV": 2.31, "as_percent_of_its_gap": 67, "steps": [{"from_charge": 0, "to_charge": -1, "G₀W₀'s_level_with_the_atoms_held_eV": 3.09, "r²SCAN's_relaxation_energy_eV": 0.69, "change_in_a_larger_supercell_eV": -0.09}]}, "(−1/−2)": {"r²SCAN's_level_as_percent_of_HSE06's_gap": 82, "G₀W₀'s_level_above_its_valence_band_eV": 2.64, "as_percent_of_its_gap": 76, "steps": [{"from_charge": -2, "to_charge": -1, "G₀W₀'s_level_with_the_atoms_held_eV": 2.13, "r²SCAN's_relaxation_energy_eV": 0.55, "change_in_a_larger_supercell_eV": -0.04}]}}}}, "HSE06": {"method": {"name": "HSE06 supercell at one k-point, with the atoms relaxed from where r²SCAN left them after a search in PBEsol, and from the structures that were supplied afterwards, and corrected for its size, with r²SCAN's changes of energy in a larger supercell of 184 atoms", "program": "Our DFT code, after the semilocal runs in VASP 6.6.1, with our own scripts for the search, the relaxations and the size correction", "known_error": "As it's run here, against 9 measured levels of interstitials (all in Si or Ge), this method was 0.13 eV off on average, or 12% of the gap (28% at worst), where guessing mid-gap is 26% off. Any that it didn't find in the gap (2) count as at its edge. That missed our pass mark, since it lacked over a fifth of the levels. It gave no value for 1 more. As it's run here, against 33 measured levels of 4d and 5d metals on a site (21 in Si or Ge), this method was 0.12 eV off on average, or 10% of the gap (32% at worst), and mostly too high, where guessing mid-gap is 26% off. Any that it didn't find in the gap (6) count as at its edge. That passed our mark. The tests of the method as it's run here weren't blind: the calculation, and our rules for which values count, were refined after results on those cases had been seen, though nothing was fitted to them."}, "values": {"host_band_gap_eV": 3.14, "stable_charges": [2, 1, -1, -2], "further_charges_may_be_stable": true, "transition_levels": [{"charges": "+2/+1", "above_valence_band_eV": 2.1, "below_conduction_band_eV": 1.04}, {"charges": "+1/-1", "above_valence_band_eV": 2.2, "below_conduction_band_eV": 0.94}, {"charges": "-1/-2", "above_valence_band_eV": 2.43, "below_conduction_band_eV": 0.71}], "capture_of_a_carrier": {"charge_before": 1, "captures": "hole", "zero_phonon_line_eV": 2.1, "relaxation_energy_eV": 0.36, "mean_phonon_energy_meV": 94, "huang_rhys_factor": 3.8, "classical_barrier_to_nonradiative_capture_eV": 2.11, "emission_peak_if_radiative_eV": 1.74, "emission_width_at_300_K_eV": 0.45}}}, "DD-RSH-CAM": {"method": {"name": "DD-RSH-CAM supercell at one k-point, with the atoms relaxed from where r²SCAN left them after a search in PBEsol, and from the structures that were supplied afterwards, and corrected for its size, with r²SCAN's changes of energy in a larger supercell of 184 atoms", "program": "Our DFT code, after the semilocal runs in VASP 6.6.1, with our own scripts for the search, the relaxations and the size correction", "known_error": "As it's run here, against 9 measured levels of interstitials (all in Si or Ge), this method was 0.23 eV off on average, or 20% of the gap (54% at worst), and mostly too high, where guessing mid-gap is 26% off. Any that it didn't find in the gap (2) count as at its edge. That missed our pass mark, since it lacked over a fifth of the levels. It gave no value for 1 more. As it's run here, against 31 measured levels of 4d and 5d metals on a site (21 in Si or Ge), this method was 0.17 eV off on average, or 13% of the gap (32% at worst), and mostly too high, where guessing mid-gap is 25% off. Any that it didn't find in the gap (6) count as at its edge. That passed our mark. It gave no value for 2 more. The tests of the method as it's run here weren't blind: the calculation, and our rules for which values count, were refined after results on those cases had been seen, though nothing was fitted to them."}, "values": {"host_band_gap_eV": 3.34, "stable_charges": [2, 1, -1, -2], "further_charges_may_be_stable": true, "transition_levels": [{"charges": "+2/+1", "above_valence_band_eV": 2.21, "below_conduction_band_eV": 1.13}, {"charges": "+1/-1", "above_valence_band_eV": 2.4, "below_conduction_band_eV": 0.94}, {"charges": "-1/-2", "above_valence_band_eV": 2.59, "below_conduction_band_eV": 0.75}], "capture_of_a_carrier": {"charge_before": 1, "captures": "hole", "zero_phonon_line_eV": 2.21, "relaxation_energy_eV": 0.38, "mean_phonon_energy_meV": 92, "huang_rhys_factor": 4.1, "classical_barrier_to_nonradiative_capture_eV": 2.25, "emission_peak_if_radiative_eV": 1.84, "emission_width_at_300_K_eV": 0.45}}}}, "agreement": "The functionals r²SCAN, HSE06 and DD-RSH-CAM agree that this defect can turn positive (a donor level) or negative (an acceptor level), but not on its charges: in r²SCAN it is stable at a charge of +2, +1, 0, −1 and −2; in HSE06 and DD-RSH-CAM at +2, +1, −1 and −2. A level counts here however deep it is, and needn't dope the crystal. Further charges may be stable in HSE06 and DD-RSH-CAM. Of the levels that can be compared, (−1/−2) differs most: r²SCAN, HSE06 and DD-RSH-CAM put it 82%, 77% and 78% of the way up their gaps, and differ by 5% of the gap. These results aren't independent: they share the structures that were supplied, the hybrids otherwise start from r²SCAN's structures and spins, or from each other's, and try no other charge, and r²SCAN takes HSE06's band edges.", "formation_energy_from_the_elements_in_mid_gap": {"about": "The guest comes from its element at 0 K, and any atom that it replaces returns to its own, so no compound limits their chemical potentials. The Fermi level is in the middle of HSE06's gap, and each method has its own lowest charge there. The elements have r²SCAN's structures and magnetic orders in each method, but for weak moments and moves worth under 0.05 eV, and any change that r²SCAN found in a larger supercell is added in each. Unless it's noted otherwise, the r²SCAN and rev-vdW-DF2 values are VASP's, shifted by our DFT code's difference from it on single points in r²SCAN. The HSE06 value comes from the same code and supercells as its levels, with no dispersion forces. The rev-vdW-DF2 value comes from single points in VASP on r²SCAN's structures and spins, at each charge within 0.5 eV of the lowest in r²SCAN. HSE06's and rev-vdW-DF2's formation energies haven't been checked against measurements. HSE06's value rests on elemental Ru, and a hybrid is poorly suited to a metal with partly filled d bands.", "r²SCAN": {"program": "VASP, shifted towards our DFT code", "charge": 2, "energy_eV": 7.22}, "HSE06": {"program": "our DFT code", "charge": 2, "energy_eV": 6.71, "by_charge_with_fermi_level_at_valence_band_top_eV": {"+2": 3.57, "+1": 5.67, "−1": 10.06, "−2": 12.49}}, "rev-vdW-DF2": {"program": "VASP, shifted towards our DFT code", "charge": 2, "energy_eV": 7.35}, "agreement": {"on_the_sign": "they agree", "spread_eV": 0.64, "spread_as_percent_of_the_mean_size": 9}}, "explaining_quantities": {"about": "These are for the first supercell, and the charges that came out stable, except those whose energy is only an estimate. Each functional relaxes from the last one's structure, and stops once it's predicted to gain under 8 meV more (16 in r²SCAN, after its first step), so distances may be a few hundredths of an Å off its own minimum, or still the last one's. One k-point can split bonds that should be equal, by as much as 6% for a soft centre in a narrow gap, and so a splitting of that size doesn't show a real distortion. A guest's move off its site may be false too. Orbitals are Kohn–Sham ones at the supercell's one k-point, which misses the band edges, and count from that functional's own valence-band top with no correction for the cell's charge, so they aren't transition levels. The nearest atoms needn't all be bonded.", "host_band_edges_on_r²SCAN's_structure_with_the_mean_potentials_aligned": {"r²SCAN": {"valence_band_top_eV": 0.0, "conduction_band_bottom_eV": 2.61}, "HSE06": {"valence_band_top_eV": -0.48, "conduction_band_bottom_eV": 2.66}}, "host_static_permittivity_in_r²SCAN_principal_values": [9.8, 9.8, 10.4], "r²SCAN": {"moments_and_shares": "within VASP's atomic spheres", "by_charge": {"+2": {"nearest_atoms_Å": {"Si": [2.15, 2.15, 2.15, 2.64, 2.64, 2.64], "C": [2.2, 2.2, 2.2, 2.22, 2.22, 2.22]}, "largest_move_of_a_host_atom_Å": 0.25, "the_cell's_moment_μB": 0, "highest_filled_orbital": {"eV": -0.29, "percent_on_the_guest": 10}, "lowest_empty_orbital": {"eV": 2.17, "percent_on_the_guest": 55}}, "+1": {"nearest_atoms_Å": {"Si": [2.16, 2.17, 2.17, 2.59, 2.6, 2.62], "C": [2.19, 2.2, 2.22, 2.23, 2.24, 2.31]}, "largest_move_of_a_host_atom_Å": 0.26, "the_cell's_moment_μB": 1, "moment_on_the_guest_μB": 0.47, "highest_filled_orbital": {"eV": 2.05, "percent_on_the_guest": 58}, "lowest_empty_orbital": {"eV": 2.38, "percent_on_the_guest": 55}}, "0": {"nearest_atoms_Å": {"C": [1.88, 2.16, 2.16, 2.29], "Si": [2.17, 2.17, 2.33]}, "largest_move_of_a_host_atom_Å": 0.53, "the_cell's_moment_μB": 0, "highest_filled_orbital": {"eV": 1.11, "percent_on_the_guest": 58}, "lowest_empty_orbital": {"eV": 2.16, "percent_on_the_guest": 46}}, "-1": {"nearest_atoms_Å": {"C": [2.0, 2.09, 2.16, 2.19], "Si": [2.17, 2.25, 2.28, 2.32, 2.33, 2.47]}, "largest_move_of_a_host_atom_Å": 0.39, "the_cell's_moment_μB": 1, "moment_on_the_guest_μB": 0.33, "highest_filled_orbital": {"eV": 1.31, "percent_on_the_guest": 47}, "lowest_empty_orbital": {"eV": 2.09, "percent_on_the_guest": 46}}, "-2": {"nearest_atoms_Å": {"C": [2.1, 2.11, 2.12, 2.12], "Si": [2.25, 2.25, 2.26, 2.27, 2.27, 2.28]}, "largest_move_of_a_host_atom_Å": 0.24, "the_cell's_moment_μB": 0, "highest_filled_orbital": {"eV": 1.29, "percent_on_the_guest": 52}, "lowest_empty_orbital": {"eV": 3.03, "percent_on_the_guest": 1}}}}, "HSE06": {"moments_and_shares": "Hirshfeld's and Voronoi's, in our DFT code", "by_charge": {"+2": {"nearest_atoms_Å": {"Si": [2.16, 2.16, 2.16, 2.64, 2.64, 2.64], "C": [2.18, 2.18, 2.18, 2.2, 2.2, 2.2]}, "largest_move_of_a_host_atom_Å": 0.26, "the_cell's_moment_μB": 0, "highest_filled_orbital": {"eV": -0.31, "percent_on_the_guest": 1}, "lowest_empty_orbital": {"eV": 2.86, "percent_on_the_guest": 22}}, "+1": {"nearest_atoms_Å": {"Si": [2.14, 2.15, 2.16, 2.59, 2.6, 2.63], "C": [2.18, 2.19, 2.22, 2.22, 2.23, 2.32]}, "largest_move_of_a_host_atom_Å": 0.24, "the_cell's_moment_μB": 1, "moment_on_the_guest_μB": 0.5, "highest_filled_orbital": {"eV": 2.02, "percent_on_the_guest": 36}, "lowest_empty_orbital": {"eV": 3.1, "percent_on_the_guest": 23}}, "-1": {"nearest_atoms_Å": {"C": [1.99, 2.08, 2.15, 2.18], "Si": [2.17, 2.25, 2.28, 2.32, 2.33, 2.47]}, "largest_move_of_a_host_atom_Å": 0.38, "the_cell's_moment_μB": 1, "moment_on_the_guest_μB": 0.34, "highest_filled_orbital": {"eV": 1.37, "percent_on_the_guest": 25}, "lowest_empty_orbital": {"eV": 2.77, "percent_on_the_guest": 23}}, "-2": {"nearest_atoms_Å": {"C": [2.09, 2.09, 2.1, 2.11], "Si": [2.25, 2.25, 2.26, 2.26, 2.27, 2.27]}, "largest_move_of_a_host_atom_Å": 0.22, "the_cell's_moment_μB": 0, "highest_filled_orbital": {"eV": 1.35, "percent_on_the_guest": 29}, "lowest_empty_orbital": {"eV": 3.56, "percent_on_the_guest": 0}}}}, "DD-RSH-CAM": {"moments_and_shares": "Hirshfeld's and Voronoi's, in our DFT code", "by_charge": {"+2": {"nearest_atoms_Å": {"Si": [2.15, 2.16, 2.16, 2.65, 2.65, 2.65], "C": [2.18, 2.18, 2.18, 2.2, 2.2, 2.2]}, "largest_move_of_a_host_atom_Å": 0.26, "the_cell's_moment_μB": 0, "highest_filled_orbital": {"eV": -0.31, "percent_on_the_guest": 0}, "lowest_empty_orbital": {"eV": 3.17, "percent_on_the_guest": 19}}, "+1": {"nearest_atoms_Å": {"Si": [2.14, 2.16, 2.16, 2.59, 2.59, 2.62], "C": [2.18, 2.19, 2.22, 2.22, 2.23, 2.33]}, "largest_move_of_a_host_atom_Å": 0.25, "the_cell's_moment_μB": 1, "moment_on_the_guest_μB": 0.54, "highest_filled_orbital": {"eV": 1.85, "percent_on_the_guest": 36}, "lowest_empty_orbital": {"eV": 3.4, "percent_on_the_guest": 19}}, "-1": {"nearest_atoms_Å": {"C": [1.98, 2.08, 2.15, 2.18], "Si": [2.16, 2.25, 2.28, 2.32, 2.33, 2.47]}, "largest_move_of_a_host_atom_Å": 0.38, "the_cell's_moment_μB": 1, "moment_on_the_guest_μB": 0.37, "highest_filled_orbital": {"eV": 1.32, "percent_on_the_guest": 24}, "lowest_empty_orbital": {"eV": 3.09, "percent_on_the_guest": 22}}, "-2": {"nearest_atoms_Å": {"C": [2.09, 2.09, 2.1, 2.1], "Si": [2.25, 2.25, 2.25, 2.26, 2.27, 2.27]}, "largest_move_of_a_host_atom_Å": 0.22, "the_cell's_moment_μB": 0, "highest_filled_orbital": {"eV": 1.32, "percent_on_the_guest": 29}, "lowest_empty_orbital": {"eV": 3.77, "percent_on_the_guest": 0}}}}}, "structure": {"host": {"relaxed_in": "r²SCAN", "relaxed_by": "our DFT code", "cell": {"a": 3.078, "c": 10.077}, "sites": [["Si", "2a", 0, 0, 0], ["Si", "2b", "1/3", "2/3", 0.2501], ["C", "2a", 0, 0, 0.1874], ["C", "2b", "1/3", "2/3", 0.4381]], "starting_structure": "a calculated one from the Alexandria database"}, "defect_in_r²SCAN": {"supercell_vectors_Å": [[0.0, 0.0, 10.077], [9.233, 5.331, 0.0], [0.0, 10.662, 0.0]], "the_16_nearest_atoms_from_the_guest_by_charge_Å": {"+2": [["Si", 1.75, 1.01, -0.75], ["Si", -1.75, 1.01, -0.75], ["Si", 0.0, -2.02, -0.75], ["C", -1.57, 0.91, 1.24], ["C", 0.0, -1.81, 1.24], ["C", 1.57, 0.91, 1.24], ["C", 0.0, 1.79, -1.31], ["C", 1.55, -0.9, -1.31], ["C", -1.55, -0.9, -1.31], ["Si", -1.59, -0.92, 1.9], ["Si", 0.0, 1.84, 1.9], ["Si", 1.6, -0.92, 1.9], ["Si", 0.0, 3.57, -0.66], ["Si", 3.09, -1.79, -0.66], ["Si", -3.09, -1.79, -0.66], ["Si", -1.53, -0.89, -3.22]], "+1": [["Si", 1.73, 1.01, -0.8], ["Si", -0.04, -2.02, -0.8], ["Si", -1.77, 0.98, -0.8], ["C", -1.59, 0.9, 1.21], ["C", -0.02, -1.83, 1.21], ["C", 1.6, 0.93, 1.24], ["C", 1.53, -0.9, -1.35], ["C", -0.02, 1.79, -1.36], ["C", -1.6, -0.92, -1.38], ["Si", 1.57, -0.91, 1.85], ["Si", 0.0, 1.82, 1.85], ["Si", -1.6, -0.93, 1.85], ["Si", 3.06, -1.79, -0.7], ["Si", -0.02, 3.55, -0.71], ["Si", -3.11, -1.79, -0.72], ["Si", 1.51, -0.89, -3.25]], "0": [["C", -1.61, -0.96, 0.09], ["C", 0.37, 2.09, 0.38], ["C", 2.0, -0.74, 0.38], ["Si", -1.27, 1.31, 1.17], ["Si", 0.49, -1.76, 1.17], ["C", 0.3, 0.16, -2.26], ["Si", -1.36, -0.79, -1.71], ["Si", 1.89, 1.09, 1.08], ["Si", 0.3, 1.98, -1.56], ["Si", 1.87, -0.74, -1.56], ["C", -1.27, 1.09, 2.99], ["C", 0.31, -1.65, 2.98], ["C", -2.81, 1.98, 0.4], ["C", 0.32, -3.43, 0.4], ["Si", -2.91, -1.69, 1.03], ["C", -2.84, 0.19, -2.21]], "-1": [["C", -1.51, -1.25, 0.42], ["C", 0.25, 2.01, 0.54], ["C", 1.87, -0.97, 0.5], ["Si", -1.38, 1.14, 1.23], ["C", 0.21, -0.03, -2.18], ["Si", 0.19, -1.89, 1.2], ["Si", -1.45, -0.96, -1.48], ["Si", 1.76, 0.92, 1.19], ["Si", 0.17, 1.83, -1.44], ["Si", 1.77, -0.93, -1.45], ["C", -2.94, 1.81, 0.51], ["C", -1.39, 0.92, 3.07], ["C", 0.17, -1.8, 3.05], ["C", -2.94, 0.0, -2.04], ["C", 1.72, 0.89, 3.05], ["C", -1.38, 2.68, -2.03]], "-2": [["C", -1.71, -1.0, 0.71], ["C", 0.04, 1.99, 0.7], ["C", 1.74, -0.98, 0.7], ["C", 0.04, 0.0, -2.12], ["Si", -1.59, 0.92, 1.3], ["Si", -1.58, -0.92, -1.31], ["Si", 0.01, -1.85, 1.3], ["Si", 0.02, 1.85, -1.32], ["Si", 1.62, 0.93, 1.3], ["Si", 1.62, -0.92, -1.32], ["C", -3.08, 1.79, 0.62], ["C", -3.09, 0.0, -1.91], ["C", 0.02, -3.58, 0.62], ["C", -1.53, 0.89, 3.17], ["C", 0.02, -1.79, 3.17], ["C", -1.53, 2.69, -1.91]]}}}, "notes": {"on all the methods": ["Charges from +4 to −2 were calculated, in a supercell of 96 atoms whose images lie 10.1 Å apart. There, at one mean-value k-point, away from Γ, VASP relaxed 110 defect structures with PBEsol, and then, with r²SCAN, the best at each charge that the defect held. A relaxation stops, often at its first step in the second functional, once it is predicted to gain under 4 meV more in the first or 8 meV in the second (16 after its first step), and that gain is counted. One that runs out of steps may have up to 50 meV left. The size correction (after Kumagai and Oba) uses a static permittivity of 9.8 to 10.4 by axis. Of the structures in PBEsol, 60 began from random places, at charges of +2, +1, 0, −1 and −2. Where PBEsol left other forms near the best there, the lowest few were relaxed in r²SCAN too. Last, eight in PBEsol began from the best structure of a nearby charge. That stage found no clearly lower state that is counted. After all that, two more structures were supplied, since other runs of ours suggested a lower state or a further stable charge. At +4 there was one from a separate search of ours for the same defect, in r²SCAN and HSE06, whose moves of the atoms were copied from a wider supercell. At +3 there was one that we had relaxed from the structure that was supplied at the next charge. Each was relaxed in r²SCAN in the first supercell and, if it was sound there, in the larger one, which decides. That lowered r²SCAN's own state by 1.47 eV at +4 and 0.22 eV at +3.", "But for what was supplied, only its likeliest places and some random ones were calculated, so a lower one may have been missed.", "A guest that takes a host atom's site, and leaves that atom between the others, can count as this defect too, but the search often misses such forms. The values aren't compared with those of the two as separate defects, which may cost less.", "Only the nearest neighbours are listed, so longer bonds may be left out.", "Every value leaves out spin–orbit coupling, which in r²SCAN hardly changes the host's gap.", "The host was relaxed with its symmetry kept. On a coarser k-mesh that both codes took, VASP's gap with the supercell's PAW files differs from our DFT code's in HSE06 by +0.004 eV (+0.1%), and in DD-RSH-CAM by +0.027 eV (+0.8%).", "DD-RSH-CAM's share of exact exchange comes from the electronic permittivity in r²SCAN, and wasn't made self-consistent. Fitted to the screening in the random-phase approximation on r²SCAN's bands, its inverse range is 1.45 Å⁻¹.", "The search can still miss a lower structure. In 91 settled defects of a random sample, twelve further random starting structures at each charge that they held lowered the least energy at some Fermi level by over 0.1 eV in 11, in r²SCAN's first supercell. The median of those falls was 0.4 eV (17% of the gap), and the largest 1.9 eV. Counting unstable charges too, 27 of 424 states fell by over 0.1 eV. This record's values include no such further random structures.", "To scale any error here, 0.1 eV is 3.2% of this crystal's gap in HSE06. The tests and other runs of ours that the methods' notes cite mostly used earlier builds of the programs."], "on r²SCAN": ["Aligned by the mean electrostatic potential, HSE06's valence-band top lies 0.48 eV below r²SCAN's, and its conduction-band bottom 0.05 eV above r²SCAN's, whose gap is 2.61 eV with the supercell's settings. Unless it is said below, a deep level stays put while those edges move, so its depth changes by that edge's shift.", "With r²SCAN, VASP also relaxed the states that are stable or nearly so in a larger supercell, of 184 atoms whose images lie 13.0 Å apart, and corrected them likewise. That changed their energies by −0.07 eV at +4, −0.01 eV at +3, −0.08 eV at +2, −0.01 eV at +1, +0.01 eV at 0, −0.08 eV at −1 and −0.12 eV at −2. The results include those changes, while the structures and the relaxation that follows a capture are the first cell's. Any other charge takes the change of the nearest one that was repeated. Counting from the valence-band top, the first cell alone gave (+2/+1) at 2.12 eV; (+1/0) at 2.19 eV; (0/−1) at 2.31 eV; (−1/−2) at 2.62 eV.", "At a charge of +2, it has 3 Si at 2.15 Å and 6 C at 2.20 to 2.22 Å. At a charge of +1, with one unpaired electron and 67% of the atoms' spin on one Ru, it has 6 Si at 2.16 to 2.62 Å and 6 C at 2.19 to 2.31 Å. At a charge of 0, it has 4 C at 1.88 to 2.29 Å and 2 Si at 2.17 Å. At a charge of −1, with one unpaired electron and 74% of the atoms' spin on one Ru and one C, it has 4 C at 2.00 to 2.19 Å and 5 Si at 2.17 to 2.33 Å. At a charge of −2, it has 4 C at 2.11 Å and 6 Si at 2.25 to 2.28 Å.", "From its element at 0 K, whatever else that would form, it costs 0.73 eV less.", "At a charge of +1 the defect can capture a hole from the valence-band top, which frees 2.19 eV. The atoms then move, by 0.7 amu^½ Å in mass-weighted distance, and give 0.28 eV to phonons, so the emission peaks at 1.92 eV. Of that relaxation, 0.10 eV is the correction for the cell's size, mostly for the ions' polarisation beyond it. The motion and its forces are only those within the cell. By the forces that set off that motion, the phonons' mean energy is 93 meV, and so the Huang–Rhys factor is 3.0. That makes the band 0.38 eV wide at half its height in the cold, and 0.39 eV at 300 K. The two states' parabolas cross 3.3 eV up, which is the classical barrier to capture without light. Any error in HSE06's gap passes into these energies. Stiff modes rule the phonons' mean energy, so the Huang–Rhys factor is a lower bound. This isn't the light of a transition within Ru's own d or f shells, which wasn't calculated. In our tests of an earlier version of this method in GaN, emission peaks were 0.15 to 0.9 eV too low, or 4 to 26% of its gap.", "Where Ru has a partly filled d or f shell, its levels are less sure, since r²SCAN misplaces such a shell.", "With the Fermi level at the valence-band top, the formation energy is 6.07 eV at a charge of +4 and 6.63 eV at +3. By these runs those charges are never stable, and in a larger cell the defect may not keep them.", "The charges +1 and 0 are stable by 0.01 eV at most, which is within this method's error, so they may not all be stable. HSE06 often makes so wide a gap too narrow, by a few tenths of an eV or, in the widest, by over 2 eV, so levels may lie further from one edge or both than is given, and one just inside the true gap may be missed. The edges' error also passes into the formation energies of charged states, and of those with a shallow or localised carrier.", "The chemical potentials rest on energies at 0 K in r²SCAN, by our DFT code, of the elements, the host and any competing phases, each relaxed within its symmetry and searched for lower magnetic states in small cells. Those phases were picked from lists of known and predicted crystals by earlier calculations and learned potentials' estimates, so one may have been missed. Unmeasured cells that seem to be only the host with a little of the guest weren't counted."], "on HSE06": ["Our DFT code then relaxed the perfect cell and ten of the defect's structures in HSE06, on the same lattice. The perfect cell's atoms hardly moved. The valence-band top and the gap of 3.14 eV are HSE06's by our DFT code for the crystal's own cell, whose atoms were relaxed likewise, but on a k-mesh and with its symmetry kept. That hardly changed the gap.", "At each structure's end our DFT code searched for a lower electronic state, with the net spin free. The atoms were held in that search, so it can miss a state that is lower only once they have moved. For the states that count it found none more than 0.03 eV lower.", "Last, this hybrid relaxed the defect straight from each supplied structure. At +4 and +3 that gave the state that counts, whose gain on relaxing is from there.", "With r²SCAN, VASP also relaxed the states that are stable or nearly so in a larger supercell, of 184 atoms whose images lie 13.0 Å apart, and corrected them likewise. That changed their energies by −0.07 eV at +4, −0.01 eV at +3, −0.08 eV at +2, −0.01 eV at +1, +0.01 eV at 0, −0.08 eV at −1 and −0.12 eV at −2. HSE06 wasn't run in that cell, and its energies at those charges are given the same changes. Any other charge takes the change of the nearest one that was repeated.", "As the Fermi level rises through the gap, the defect's charge goes from +2 to +1, then −1, then −2. (+2/+1) lies 2.10 eV above the valence-band top and 1.04 eV below the conduction-band bottom. (+1/−1) lies 2.20 eV above the valence-band top and 0.94 eV below the conduction-band bottom. It takes more than one electron at once, but there the charge 0 lies 0.03 eV higher, so near that a negative U isn't shown. (−1/−2) lies 2.43 eV above the valence-band top and 0.71 eV below the conduction-band bottom.", "Counting from the valence-band top, the study from r²SCAN's energies, in the same gap, has (+2/+1) at 2.19 eV; (+1/0) at 2.21 eV; (0/−1) at 2.23 eV; (−1/−2) at 2.58 eV.", "At a charge of +2, it has 3 Si at 2.16 Å and 6 C at 2.19 Å. At a charge of +1, with one unpaired electron and 50% of the atoms' spin on one Ru, it has 5 Si at 2.14 to 2.60 Å and 6 C at 2.18 to 2.32 Å. At a charge of −1, with one unpaired electron and 58% of the atoms' spin on one Ru and one C, it has 4 C at 1.99 to 2.18 Å and 5 Si at 2.17 to 2.33 Å. At a charge of −2, it has 4 C at 2.10 Å and 6 Si at 2.26 Å.", "The defect's own relaxation in HSE06 gained 0.13 eV at +4, 0.01 eV at +3, 0.03 eV at +2, 0.01 eV at +1, 0.02 eV at 0, 0.02 eV at −1 and 0.02 eV at −2.", "At a charge of +1 the defect can capture a hole from the valence-band top, which frees 2.10 eV. The atoms then move, by 0.8 amu^½ Å in mass-weighted distance, and give 0.36 eV to phonons, so the emission peaks at 1.74 eV. Of that relaxation, 0.10 eV is the correction for the cell's size, mostly for the ions' polarisation beyond it. The motion and its forces are only those within the cell. By the forces that set off that motion, the phonons' mean energy is 94 meV, and so the Huang–Rhys factor is 3.8. That makes the band 0.43 eV wide at half its height in the cold, and 0.45 eV at 300 K. The two states' parabolas cross 2.1 eV up, which is the classical barrier to capture without light. Any error in HSE06's gap passes into these energies. Stiff modes rule the phonons' mean energy, so the Huang–Rhys factor is a lower bound. This isn't the light of a transition within Ru's own d or f shells, which wasn't calculated. This hybrid's light, as it's calculated here, wasn't checked against measurement.", "Where Ru has a partly filled d or f shell, its levels are less sure, since its starting structures and spins come mostly from semilocal functionals, and a hybrid too can misplace such a shell.", "HSE06 often makes so wide a gap too narrow, by a few tenths of an eV or, in the widest, by over 2 eV, so levels may lie further from one edge or both than is given, and one just inside the true gap may be missed."], "on DD-RSH-CAM": ["Our DFT code then relaxed the perfect cell and ten of the defect's structures in DD-RSH-CAM, on the same lattice. The perfect cell's atoms hardly moved. The valence-band top and the gap of 3.34 eV are DD-RSH-CAM's by our DFT code for the crystal's own cell, whose atoms were relaxed likewise, but on a k-mesh and with its symmetry kept. That hardly changed the gap. DD-RSH-CAM's share of exact exchange falls from 100% at short range to 15% at long range, which is the inverse of the crystal's electronic permittivity, and is half way between at 0.3 Å.", "At each structure's end our DFT code searched for a lower electronic state, with the net spin free. The atoms were held in that search, so it can miss a state that is lower only once they have moved. For the states that count it found none more than 0.03 eV lower.", "Last, this hybrid relaxed the defect straight from each supplied structure. At +4 and +3 that gave the state that counts, whose gain on relaxing is from there.", "With r²SCAN, VASP also relaxed the states that are stable or nearly so in a larger supercell, of 184 atoms whose images lie 13.0 Å apart, and corrected them likewise. That changed their energies by −0.07 eV at +4, −0.01 eV at +3, −0.08 eV at +2, −0.01 eV at +1, +0.01 eV at 0, −0.08 eV at −1 and −0.12 eV at −2. DD-RSH-CAM wasn't run in that cell, and its energies at those charges are given the same changes. Any other charge takes the change of the nearest one that was repeated.", "As the Fermi level rises through the gap, the defect's charge goes from +2 to +1, then −1, then −2. (+2/+1) lies 2.21 eV above the valence-band top and 1.13 eV below the conduction-band bottom. (+1/−1) lies 2.40 eV above the valence-band top and 0.94 eV below the conduction-band bottom. It takes more than one electron at once, but there the charge 0 lies 0.08 eV higher, so near that a negative U isn't shown. (−1/−2) lies 2.59 eV above the valence-band top and 0.75 eV below the conduction-band bottom.", "Counting from the valence-band top, the study from r²SCAN's energies, in HSE06's gap of 3.1 eV, has (+2/+1) at 2.19 eV; (+1/0) at 2.21 eV; (0/−1) at 2.23 eV; (−1/−2) at 2.58 eV. That puts (+2/+1) 0.95 eV, (+1/0) 0.93 eV, (0/−1) 0.91 eV and (−1/−2) 0.55 eV below HSE06's conduction-band bottom.", "At a charge of +2, it has 3 Si at 2.16 Å and 6 C at 2.19 Å. At a charge of +1, with one unpaired electron and 54% of the atoms' spin on one Ru, it has 5 Si at 2.14 to 2.59 Å and 6 C at 2.18 to 2.33 Å. At a charge of −1, with one unpaired electron and 61% of the atoms' spin on one Ru and one C, it has 4 C at 1.98 to 2.18 Å and 5 Si at 2.16 to 2.33 Å. At a charge of −2, it has 4 C at 2.10 Å and 6 Si at 2.25 to 2.27 Å.", "The defect's own relaxation in DD-RSH-CAM gained 0.14 eV at +4, 0.02 eV at +3, 0.03 eV at +2, 0.02 eV at +1, 0.02 eV at 0, 0.02 eV at −1 and 0.02 eV at −2.", "At a charge of +1 the defect can capture a hole from the valence-band top, which frees 2.21 eV. The atoms then move, by 0.9 amu^½ Å in mass-weighted distance, and give 0.38 eV to phonons, so the emission peaks at 1.84 eV. Of that relaxation, 0.10 eV is the correction for the cell's size, mostly for the ions' polarisation beyond it. The motion and its forces are only those within the cell. By the forces that set off that motion, the phonons' mean energy is 92 meV, and so the Huang–Rhys factor is 4.1. That makes the band 0.44 eV wide at half its height in the cold, and 0.45 eV at 300 K. The two states' parabolas cross 2.2 eV up, which is the classical barrier to capture without light. Any error in DD-RSH-CAM's gap passes into these energies. Stiff modes rule the phonons' mean energy, so the Huang–Rhys factor is a lower bound. This isn't the light of a transition within Ru's own d or f shells, which wasn't calculated. This hybrid's light, as it's calculated here, wasn't checked against measurement.", "Where Ru has a partly filled d or f shell, its levels are less sure, since its starting structures and spins come mostly from semilocal functionals, and a hybrid too can misplace such a shell."]}, "run_times": ["HSE06 single point, with a search for lower states, in our DFT code (96 atoms): 147 s on 8 vCPUs (AMD EPYC).", "HSE06 relaxation, with a search for lower states, in our DFT code (96 atoms): 65 s on 8 vCPUs (AMD EPYC).", "HSE06 band edges of the host in our DFT code, 2 runs (8 atoms): 6 to 9 s each on 16 vCPUs (AMD EPYC).", "HSE06 relaxation of the host's own cell in our DFT code (8 atoms): 11 s on 8 vCPUs (AMD EPYC).", "HSE06 relaxation, with a search for lower states, in our DFT code, 8 runs (97 atoms): 12 to 27 s each on one H200.", "DD-RSH-CAM single point, with a search for lower states, in our DFT code (96 atoms): 237 s on 8 vCPUs (AMD EPYC).", "DD-RSH-CAM relaxation, with a search for lower states, in our DFT code (96 atoms): 75 s on 8 vCPUs (AMD EPYC).", "DD-RSH-CAM band edges of the host in our DFT code, 2 runs (8 atoms): 7 to 9 s each on 16 vCPUs (AMD EPYC).", "DD-RSH-CAM relaxation of the host's own cell in our DFT code (8 atoms): 19 s on 8 vCPUs (AMD EPYC).", "DD-RSH-CAM relaxation, with a search for lower states, in our DFT code, 8 runs (97 atoms): 21 to 42 s each on one H200.", "HSE06 relaxation, with a search for lower states, in our DFT code, 2 runs (97 atoms): 17 to 18 s each on one H100.", "HSE06 single point, with a search for lower states, in our DFT code (97 atoms): 9 s on one H200.", "DD-RSH-CAM relaxation, with a search for lower states, in our DFT code, 2 runs (97 atoms): 30 to 33 s each on one H100.", "DD-RSH-CAM single point, with a search for lower states, in our DFT code (97 atoms): 11 s on one H200.", "HSE06 single point of a reference in our DFT code (2 atoms): 122 s on 8 vCPUs (Intel Xeon).", "r²SCAN single point, with a search for lower states, in our DFT code, 6 runs (96 to 97 atoms): 47 to 114 s each on 8 vCPUs (AMD EPYC, Intel Xeon).", "r²SCAN single point of a reference in our DFT code (2 atoms): 6 s on 8 vCPUs (AMD EPYC).", "G₀W₀ of the host in our DFT code (8 atoms): 8 s on 16 vCPUs (AMD EPYC).", "G₀W₀ of a doped supercell in our DFT code, 3 runs (97 atoms): 35 to 66 s each on 16 vCPUs (AMD EPYC, Intel Xeon)."]}